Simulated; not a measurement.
{"formula": "Ba4AgZn", "space_group": "P4/mmm", "property": "plasma frequency and Fermi velocity", "method": {"name": "r²SCAN+rVV10", "program": "The DFT code and BoltzTraP2 26.3.1", "known_error": "In our tests on 28 metals, its plasma frequencies missed the measured ones by 13% in the median and were mostly too high, most of all in the magnets Fe and FeSn, at 1.7 and 2.6 times the measured."}, "notes": ["BoltzTraP2 interpolated the bands from 220 irreducible k-points. The sums over the Fermi surface are at 300 K, without spin–orbit coupling. The plasma frequency is Drude's, unscreened. All electrons are taken to have one mean free path λ, which isn't calculated. Correlations that make electrons heavier are left out.", "These are the figures of the magnetic order that is given, and can change much with that order."], "caution": "The crystal's structure or ground state is in some doubt; see the notes after the results.", "values": {"plasma_frequency_eV": 2.71, "rms_fermi_velocity_1e5_m_per_s": 3.57, "resistivity_times_mean_free_path_1e-16_ohm_m2": 25.8, "lowest_plasma_frequency_eV": 1.9, "highest_plasma_frequency_eV": 3.03, "resistivity_times_mean_free_path_along_best_axis_1e-16_ohm_m2": 20.9, "resistivity_times_mean_free_path_along_worst_axis_1e-16_ohm_m2": 47.8, "spin_polarisation_of_current_percent": 2}, "structure": {"cell": {"a": 4.098, "c": 15.245}, "sites": [["Ba", "2g", 0, 0, 0.3747], ["Ba", "2h", 0.5, 0.5, 0.127], ["Ag", "1a", 0, 0, 0], ["Zn", "1d", 0.5, 0.5, 0.5]], "relaxed_in": "r²SCAN+rVV10", "starting_structure": "a calculated one from the Alexandria database"}, "ground_state": {"method": "r²SCAN+rVV10", "program": "dft", "energy_above_hull_meV_per_atom": 3, "magnetic_order": "ferromagnetic", "kind_of_order_is_decided_in_this_method": false}, "notes_on_the_results": {"notes": ["The plasma frequency is 3.03 eV in the ab plane and 1.90 along c, with a root mean square of 2.71.", "The resistivity times λ is 20.9 × 10⁻¹⁶ Ω m² in the ab plane and 47.8 along c, with a harmonic mean of 25.8.", "The mean plasma frequency is 1.93 eV for the majority spin and 1.90 eV for the minority spin, which add in squares. In these sums the two spins have 0.46 and 0.48 states per eV and atom, with root-mean-square velocities of 3.65 and 3.49 × 10⁵ m/s. With one relaxation time, the current's spin polarisation is 2%, in favour of the majority spin.", "The remaining notes are on the crystal's structure and ground state.", "The magnetic order is undecided, since no order with opposed spins was tried. DFT often gives a metal weak moments that the real one lacks, so this one's may not be real."]}, "run_times": {"this_property": ["r²SCAN+rVV10 single point with band energies, 5 runs (6 atoms, 392 k-points, spin-polarised): from 19 s (bands at 42 k-points) to 52 s (bands at 320 k-points) on 16 vCPUs (AMD EPYC), summing to 2.7 min.", "BoltzTraP2, band interpolation and Boltzmann transport, 3 runs (6 atoms, 10 bands): from 3 s (42 irreducible k-points) to 4 s (90 irreducible k-points) on 4 vCPUs (AMD EPYC), summing to 10 s.", "Together these used 43 vCPU-minutes."]}}